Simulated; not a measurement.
{"formula": "ZnV2O6", "space_group": "C2/m", "property": "point defect", "of": {"defect": "Al on Zn's site"}, "method": {"name": "r²SCAN supercell at one k-point, searched from several starting structures in PBEsol, corrected for its size, and set against HSE06's band edges", "program": "VASP 6.6.1, with our DFT code for the band edges and the permittivity, and pydefect 0.10.1 for the correction", "known_error": "Twenty donors' levels were 0.15 eV from measured ones on average, but the seven deeper than 0.1 eV were 0.4 off and the worst 1.4; formation energies were 0.5 eV off for Schottky and Frenkel pairs, nearly all in halides, and a like calculation of neutral oxygen vacancies was 0.8 eV off."}, "notes": ["Charges from +1 to −1 were calculated, in a supercell of 72 atoms whose images lie 9.6 Å apart. There, at one mean-value k-point, away from Γ, VASP relaxed eight defect structures with PBEsol, and then, with r²SCAN, the best at each charge that the defect held. A relaxation stops, often at its first step in the second functional, once it is predicted to gain under 4 meV more in the first or 8 meV in the second, and that gain is counted. One that runs out of steps may have up to 50 meV left. The size correction (after Kumagai and Oba) uses a static permittivity of 10 to 27 by axis.", "Only the nearest neighbours are listed, so longer bonds may be left out. In such a compound of V, HSE06's gap may be too wide as well as too narrow, and the levels' depths err with it. The edges' error also passes into the formation energies of charged states, and of those with a shallow or localised carrier.", "The remaining notes are on the crystal's structure and ground state.", "A measured crystal that otherwise matches it is reported with a distortion to a lower symmetry, which the calculated one lacks.", "In our tests on thirteen oxides of pentavalent V, the gap in r²SCAN was from 13% narrower than the measured one to 30% wider, and more often wider."], "caution": "Some of these results are doubtful; see the notes after them.", "structure": {"cell": {"a": 9.265, "b": 3.477, "c": 6.633, "beta": 110.34}, "sites": [["Zn", "2a", 0, 0, 0], ["V", "4i", 0.1958, 0, 0.6607], ["O", "4i", 0.0379, 0, 0.7276], ["O", "4i", 0.3059, 0, 0.4325], ["O", "4i", 0.3458, 0, 0.8888]], "relaxed_in": "r²SCAN", "starting_structure": "a measured one from the Crystallography Open Database"}, "values": {"host_band_gap_eV": 3.82, "stable_charges": [1], "further_charges_may_be_stable": true, "transition_levels": [], "formation_energy_with_fermi_level_at_valence_band_top_eV": {"+1": -2.09}, "formation_energy_with_fermi_level_in_mid_gap_eV": -0.18, "growth_for_these_energies": {"favours_the_defect": "most", "chemical_potentials_from_elements_at_0_K_eV": {"Al": -6.42, "Zn": -2.31}, "in_equilibrium_with": ["solid Zn₂V₂O₇ from the Materials Project", "solid V₆O₁₃ from the Materials Project", "solid AlVO₄ from the Materials Project"]}}, "ground_state": {"method": "r²SCAN", "program": "our DFT code", "energy_above_hull_meV_per_atom": 4, "magnetic_order": "none"}, "notes_on_the_results": {"notes": ["Aligned by the mean electrostatic potential, HSE06's valence-band top lies 0.71 eV below r²SCAN's, and its conduction-band bottom 0.53 eV above r²SCAN's, whose gap is 2.58 eV with the supercell's settings. Unless it is said below, a deep level stays put while those edges move, so its depth changes by that edge's shift.", "It isn't known whether the defect can turn negative.", "At a charge of +1, it has 6 O at 1.88 to 1.96 Å, where Zn had 6 O at 1.96 to 2.21 Å. At a charge of 0 the defect has the localised electron. 64% of its orbital is on one V, with 18% in all on two more V nearby. The first V's 6 bonds to O, of 1.68 to 2.68 Å, change by between −0.02 and +0.08 Å.", "These energies put the crystal 4 meV per atom above its competing phases of other formulas, which is within the functional's error, so it is taken as level with them, which narrows the chemical potentials' range or fixes them.", "The following capture's numbers are only for information, and aren't settled, since the energy of one of its two charges isn't. At a charge of 0 the defect can capture a hole from the valence-band top, which frees 3.24 eV. The atoms then move, by 1.6 amu^½ Å in mass-weighted distance, and give 0.55 eV to phonons, so the emission peaks at 2.69 eV. Of that relaxation, 0.23 eV is the correction for the cell's size, mostly for the ions' polarisation beyond it. The motion and its forces are only those within the cell. By the forces that set off that motion, the phonons' mean energy is 84 meV, and so the Huang–Rhys factor is 6.6. That makes the band 0.51 eV wide at half its height in the cold, and 0.53 eV at 300 K. The two states' parabolas cross 3.3 eV up, which is the classical barrier to capture without light. Any error in HSE06's gap passes into these energies.", "At a charge of −1 the extra electrons spread widely from each of the search's usual starting structures that settled in PBEsol, whose conduction band lies too low. So four distorted starting structures were relaxed again at a k-point where that band lies 0.10 eV higher. None gave a settled structure with those electrons localised in the gap. A DX centre isn't ruled out.", "An electron traps itself beside it by 0.57 eV, and in the perfect crystal by 0.42 eV, so the defect hardly binds it, and the energy and levels at a charge of 0 aren't counted.", "These numbers aren't settled, and are only for information. With the Fermi level at the valence-band top, the formation energy came out at 1.16 eV at a charge of 0. A localised carrier's energy is from an orbital of the distorted cell without it, and moves with its band edge from r²SCAN to HSE06. Counted from the valence-band top, the runs put the level (+1/0) at 3.24 eV.", "O₂ is taken as no richer than at 1000 K and 1 bar, and all else is at 0 K. With the Fermi level less than 2.09 eV above the valence-band top its energy is below zero, so it would form until it had pushed the Fermi level back.", "The remaining notes are on the crystal's structure and ground state.", "The crystal's relaxation began in space group C2 with 9 atoms in the primitive cell, and ended within 0.03 Å of the higher symmetry of space group C2/m."]}, "run_times": {"this_property": ["Our DFT code, r²SCAN single point (9 atoms, 108 k-points): 6 s on 4 vCPUs (AMD EPYC).", "Our DFT code, HSE06 single point with band energies (9 atoms, 108 k-points, bands at 5 k-points): 45 s on 16 vCPUs (AMD EPYC).", "Our DFT code, r²SCAN single point with band energies (9 atoms, 240 k-points, bands at 4 k-points): 20 s on 4 vCPUs (Intel Xeon).", "Our DFT code, r²SCAN DFPT Γ-point phonons, permittivity and Born charges with their ground state (9 atoms, 144 k-points, further k-points of its own for the field's response): 17 s on 16 vCPUs (AMD EPYC).", "pydefect, finite-size charge corrections, 13 runs: 2 to 4 s each on 4 vCPUs, summing to 29 s.", "Its runs, timed or not, include those on the perfect crystal, and any on an element, but not those behind its hull of competing phases."]}}